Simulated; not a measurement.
{"formula": "RbKSb2O4", "space_group": "C2", "property": "band gap", "method": {"name": "HSE06, without phonons or spin–orbit coupling, but for the values that name the coupling", "program": "dft", "known_error": "In our tests on 31 oxides and halides of Zn, Cd, Ga, In, Ge, Sn or Sb, HSE06's gap was nearly always narrower than the measured one, by 0.55 eV on average."}, "notes": ["HSE06's band edges were sought on its k-mesh, at points where the ground state's bands lie at or near their edges, and where its own levels pointed to a narrower gap. So a place that symmetry doesn't fix is usually taken from those bands, and is only rough.", "The change that spin–orbit coupling makes to the gap is from HSE06 made self-consistent with it.", "Coordinates of k are in the reciprocal axes of the conventional cell."], "structure": {"cell": {"a": 7.936, "b": 8.74, "c": 5.594, "beta": 124.07}, "sites": [["Rb", "2a", 0, 0, 0], ["K", "2b", 0, 0.2755, 0.5], ["Sb", "2a", 0, 0.55, 0], ["Sb", "2b", 0, 0.7354, 0.5], ["O", "4c", 0.1778, 0.5949, 0.4621], ["O", "4c", 0.1795, 0.6915, 0.9664]], "relaxed_in": "r²SCAN", "starting_structure": "a calculated one from the Open Quantum Materials Database"}, "values": {"band_gap_eV": 3.1, "gap_type": "indirect, but nearly direct", "valence_top_at": "near k = (0, 0.78, 0)", "conduction_bottom_at": "zone-boundary point k = (0, 1, 0)", "least_direct_gap_eV": 3.11, "least_direct_gap_at": "zone-boundary point k = (0, 1, 0)", "band_gap_with_spin_orbit_eV": 3.1, "least_direct_gap_with_spin_orbit_eV": 3.11}, "ground_state": {"method": "r²SCAN", "program": "dft", "energy_above_hull_meV_per_atom": 5, "band_gap_eV": 2.45, "band_gap_with_spin_orbit_eV": 2.45, "magnetic_order": "none"}, "notes_on_the_results": {"notes": ["At their nearest, the two edges' k-points lie 0.16 Å⁻¹ apart."]}, "run_times": {"this_property": ["HSE06 single point with band energies, 2 runs (8 atoms): 8 s (3×3×3 k-mesh, bands at 2 k-points) and 25 s (60 k-points, bands at 3 k-points) on 16 vCPUs.", "HSE06+SOC single point with band energies (8 atoms, 3×3×3 k-mesh, bands at 2 k-points): 33 s on 16 vCPUs (AMD EPYC).", "Together these used 18 vCPU-minutes."]}}